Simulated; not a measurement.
{"fragment": "Ti(CH3)Cl3", "formula": "TiCH3Cl3", "covered_by": "Ti*, 24 in the cell, or 17.6 a nm²", "face": "C54-TiSi₂(111)", "about": "Part of a network of reactions for the thermal atomic layer deposition of TiSi2 on itself. The slab was cut from the crystal at rev-vdW-DF2's lattice (a = 4.805, b = 8.267, c = 8.541 Å), and is 6.9 Å thick, with its lowest 42% of atoms held and Si outermost. In rev-vdW-DF2 it had the lowest surface energy of 26 endings of 9 low-index faces that aren't polar, each in its smallest cell, at chemical potentials midway between those of the film's equilibria with its two neighbouring solids. In rev-vdW-DF2's tests of this slab with Cl, CO and an adatom, a finer k-mesh than the energies' moved an energy of adsorption by up to 0.01 eV (1.1%), a wider cell (where the site was the same) by 0.006 eV (0.5%), and more held layers by 0.04 eV (3.5%), where the percentages are of those energies' mean size. The film is taken to be this form of the crystal, though it may grow in another, or be amorphous.", "method": "Plane-wave PAW DFT in our DFT code. rev-vdW-DF2 made the structures and vibrations, from starts that learned potentials proposed, and r²SCAN+rVV10, optB88-vdW and RPBE are single points on those structures. optB88-vdW is close kin to rev-vdW-DF2, so their agreement shows little. RPBE has no dispersion, so it binds large fragments too weakly, to the slab and to each other. A star marks what is adsorbed. Energies are electronic, with no zero-point energy unless they say so. PET-MAD ran with D3 dispersion. The slab is Ti24Si48, with its lowest 30 atoms held, in a cell of 1.36 nm² by 25 Å, with a dipole correction. Its k-mesh is 2×2 shifted for structures and 3×3 for energies, which are extrapolated from a Gaussian smearing of 0.2 eV. Each energy had a search for lower electronic states. rev-vdW-DF2's also tested for a magnet, and the other methods have spin only where it found one. In a bond or a structure the slab's atoms are marked (s) and the layer's (l), and z is from the slab's highest atom under the layer alone. Atoms count as bonded within 1.22 times the sum of their covalent radii plus 0.1 Å, and hollows of different stacking aren't told apart. Wavenumbers are with the slab held still, so by the reduced mass the stretch of a bond to one of its atoms is too low, by up to about half where that atom is much the lighter. The layer is held still too, so the stretch of a heavy atom's bond to one of its light atoms can be several times too low. The layer serves as the surface. Its atoms stay near their places in the lowest arrangement found in which all touch the slab, and none of the slab's moves by over about 1.8 Å. Each energy is taken against that layer alone. Whatever the equation names is added to the whole layer. Whether such a layer would form, or last at a process's temperature, isn't tested here.", "the_layer_alone_in_rev-vdW-DF2": {"copies_by_their_bonds": {"Ti to 2 Si": 6, "Ti to 1 Si": 6, "Ti to 4 Si and 2 Ti": 6, "Ti to 3 Si and 1 Ti": 6}, "contacts_of_bonding_length_between_copies": {"Ti–Ti": 78}, "it_rebuilds_the_face": "It moves atoms of the slab by up to about 0.9 Å."}, "known_errors": ["Against 9 binding energies of H, O and small molecules on Ru, Rh and Ir, derived from measurements, the mean absolute error was 0.33 eV (29% of the mean size) in rev-vdW-DF2, 0.49 (43%) in r²SCAN+rVV10, 0.33 (29%) in optB88-vdW and 0.29 (25%) in RPBE. In rev-vdW-DF2, all of them were too strong. RPBE's error is mostly that of NH₃ and two alkanes, which it binds too weakly or not at all. In rev-vdW-DF2, 7 differences between them of over 0.2 eV (0.61 on average) were 25% off, and 100% had the right sign. So rev-vdW-DF2 missed our pass mark (0.2 eV and 25%, with differences under 50% off and 85% right in sign). Trends between faces are barely tested. No measured case had a halogen, a precursor or a large ligand, or was on Mo or a compound.", "In all 26 whole reactions that were checked against tabulated enthalpies (of metal halides, carbonyls and RuO₄), all four methods put the way from the gaseous precursor to the film too far uphill, by a mean 1.6 to 1.9 eV a molecule (47% to 57% of the mean size). Their spread doesn't show this error, and how it's shared among the steps is unknown.", "That check is of clean faces. Among spectators only two values were checked, water's binding among O on Ru and CO's barrier to burning among O on Rh (with 0.44 of a layer, against the measured 0.5), and the mean absolute error was 0.18 eV (20% of the mean size) in rev-vdW-DF2, 0.33 (37%) in r²SCAN+rVV10, 0.18 (21%) in optB88-vdW and 0.27 (30%) in RPBE. These are too few for a pass.", "A lower arrangement may exist. A fragment that is no step's reactant has seldom had such a start.", "Of 161 random states and tops on covered faces, a search twice as long from another seed found one lower by over 0.1 eV for 29 (18%), by 1.12 eV at most, and only a higher one for 25. It found one for 1 of the 2 that had none.", "In 14 random cases with no spin in the narrower cells, VASP's r²SCAN+rVV10 gave the saddles' heights over their two ends within 0.008 eV of this program's on average (1.0% of their mean size), and 0.04 eV at worst."], "search": "The learned potential PET-MAD relaxed 112 starts, and then 96 changes to the lowest. The starts brought the free molecule down onto the layer, and as that could bond its centre to the surface, 72 more were docked. Another learned potential relaxed the lowest again, with more starts. DFT relaxed 5 of the proposed structures.", "reaction": "Ti(CH3)Cl3(g) → Ti(CH3)Cl3*", "its_energy_eV": {"covered": {"rev-vdW-DF2": -5.53, "r²SCAN+rVV10": -5.69, "optB88-vdW": -5.51, "RPBE": -3.64, "range": "2.05 eV, 40% of their mean size (0.18 eV without RPBE)", "signs": "agree"}}, "in_rev-vdW-DF2": {"bonded": "Ti to 6 Ti; C to 1 Ti; Cl to 2 Ti (×2); Cl to 4 Ti", "bonds_to_the_slab_Å": {"Ti1–Ti(l)": [2.69, 2.8, 2.88, 3.04, 3.2, 3.26], "C2–Ti(l)": [2.18], "Cl6–Ti(l)": [2.52, 2.57], "Cl7–Ti(l)": [2.46, 2.55], "Cl8–Ti(l)": [2.59, 2.6, 2.66, 2.81]}, "own_bonds_Å": {"Ti1–C2": 2.3, "C2–H3": 1.1, "C2–H4": 1.12, "C2–H5": 1.12, "Ti1–Cl6": 2.52, "Ti1–Cl7": 2.48, "Ti1–Cl8": 2.68}, "bader_charge_e": -2.05, "bader_charges_e": {"Ti1": 0.9, "C2": -0.57, "H3": 0.02, "H4": -0.02, "H5": -0.02, "Cl6": -0.77, "Cl7": -0.76, "Cl8": -0.82}, "work_function_eV": {"the_layer_alone": 3.52, "with_it": 3.55}, "moment_of_the_cell_μB": {"the_layer_alone": 4.54, "with_it": 0.92}, "wavenumbers_cm-1": "95 107 114 139 151 153 160 166 178 192 212 234 239 248 275 378 497 565 1131 1371 1381 2786 2850 2972", "structure_Å": "Ti1 0.00 0.00 3.33; C2 -1.71 0.89 4.58; H3 -1.09 0.72 5.48; H4 -2.66 0.33 4.76; H5 -1.94 1.98 4.58; Cl6 1.51 1.87 4.08; Cl7 -0.95 -2.17 4.07; Cl8 2.31 -1.32 3.61; Ti(l) 0.85 1.92 1.65; Ti(l) -2.06 -1.99 1.78; Ti(l) -2.49 1.02 2.55; Ti(l) 0.71 -2.99 2.45; Ti(l) -1.05 0.27 0.49; Ti(l) 1.71 -0.68 1.11; Ti(l) 3.38 1.03 2.52; Ti(l) 3.83 -2.10 1.67"}, "notes": ["So that value says nothing of the layer's effect, and isn't given."], "doubts": ["Some of these results are doubtful; see the notes after them."], "notes_on_the_results": {"doubts": ["Ti(CH3)Cl3* had the program's warning on its electronic state: changed order.", "On PET-MAD 60 of 112 starts of Ti(CH3)Cl3* broke up, so it may split as it lands. Its state is only the lowest that stayed whole."]}, "run_times": ["a search for a fragment's layers with the learned potential PET-MAD (104 atoms): 3,936 s on 16 vCPUs (AMD EPYC).", "anneals by molecular dynamics, and relaxations with a learned potential, and not DFT (96 atoms): 111 s on one shared H100.", "relaxations with a learned potential, and not DFT, 2 runs (96 to 104 atoms): 1 to 35 s each on one shared H100.", "rev-vdW-DF2 relaxation of a slab in our DFT code, 9 runs (96 to 104 atoms): 233 to 980 s each on 16 vCPUs (AMD EPYC, Intel Xeon).", "rev-vdW-DF2 single point on a slab in our DFT code, with a search for lower electronic states, 3 runs (96 atoms): 204 to 1,617 s each on 16 vCPUs (AMD EPYC, Intel Xeon).", "a search for a fragment's poses with the learned potential PET-MAD (104 atoms): 2,178 s on 16 vCPUs (Intel Xeon).", "r²SCAN+rVV10 single point on a slab in our DFT code, with a search for lower electronic states (96 atoms): 794 s on 16 vCPUs (Intel Xeon).", "optB88-vdW single point on a slab in our DFT code, with a search for lower electronic states (96 atoms): 272 s on 16 vCPUs (AMD EPYC).", "RPBE single point on a slab in our DFT code, with a search for lower electronic states (96 atoms): 392 s on 16 vCPUs (Intel Xeon).", "rev-vdW-DF2 single point on a slab in our DFT code, with a search for lower electronic states (104 atoms): 661 s on 32 vCPUs (Intel Xeon).", "rev-vdW-DF2 force constants of an adsorbate by finite differences in our DFT code, 2 runs (104 atoms): 903 to 1,136 s each on 16 vCPUs (Intel Xeon).", "r²SCAN+rVV10 single point on a slab in our DFT code, with a search for lower electronic states (104 atoms): 990 s on 32 vCPUs (AMD EPYC).", "optB88-vdW single point on a slab in our DFT code, with a search for lower electronic states (104 atoms): 212 s on 32 vCPUs (AMD EPYC).", "RPBE single point on a slab in our DFT code, with a search for lower electronic states (104 atoms): 413 s on 32 vCPUs (Intel Xeon)."]}